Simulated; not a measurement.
{"formula": "Hf6MnBi2", "space_group": "P-62m", "property": "magnetic ground state among collinear orders", "method": {"name": "r²SCAN", "program": "dft", "known_error": "On metals of V to Ni other than oxides and halides in our tests, it told rightly whether a magnet has a net moment or is an antiferromagnet in 82 of 96, made strong magnets' net moments 14% too large on average, and gave moments to 13 of 22 that have no magnetic order. Its competing phases and elements may have used any of our builds. Put on one zero, their energies agreed within 0.13 meV per atom in nine of ten, but about one magnetic run in fifty ended in another state."}, "notes": ["The moments are spins alone, and a site's is that within a sphere whose radius is about 0.4 of its atom's shortest bond.", "A label such as Hf1 counts that element's sites, in the structure's order.", "The values with spin–orbit coupling rest on a further run, with no atom moved and the spins started along c. All the others leave it out.", "Plain r²SCAN's moments in the antiferromagnetic metals that we tested were about right where the measured ones are large, but 1 to 2 μB too high where those are about 2 μB or less. Plain r²SCAN also gives moments, small or large, to many metals that have no magnetic order."], "caution": "Some of these results are doubtful; see the notes after them.", "structure": {"cell": {"a": 7.775, "c": 3.743}, "sites": [["Hf", "3f", 0.3856, 0, 0], ["Hf", "3g", 0.7629, 0, 0.5], ["Mn", "1a", 0, 0, 0], ["Bi", "2d", "1/3", "2/3", 0.5]], "relaxed_in": "r²SCAN", "starting_structure": "a calculated one from the Open Quantum Materials Database"}, "values": {"magnetic_order": "antiferromagnetic", "kind_of_order_is_decided_in_this_method": true, "net_moment_μB_per_formula_unit": 0.0, "site_moments_μB": {"Hf1": [0.04, -0.04, 0.0], "Hf2": [0.05, -0.05], "Mn": [2.71, -2.71]}, "with_spin_orbit": {"sizes_of_spin_moments_μB": {"Mn": 2.71}}, "without_it_on_the_same_k_points": {"sizes_of_spin_moments_μB": {"Mn": 2.72}}, "list_of_orders": [{"order": "the ground state's order (spins opposed in none of the Mn–Mn pairs at 3.77 Å and 2/3 at 7.75 Å)", "energy_meV_per_magnetic_atom": -22}, {"order": "parallel spins", "energy_meV_per_magnetic_atom": 0}, {"order": "spins opposed in all of the Mn–Mn pairs at 3.77 Å and none at 7.75 Å", "energy_meV_per_magnetic_atom": 135}, {"order": "spins opposed in all of the Mn–Mn pairs at 3.77 Å and 2/3 at 7.75 Å", "energy_meV_per_magnetic_atom": 153}]}, "ground_state": {"method": "r²SCAN", "program": "dft", "energy_above_hull_meV_per_atom": 36}, "notes_on_the_results": {"notes": ["By their coarse meshes of k-points, the list's energies can be several meV off.", "Spins are parallel out to 7.49 Å, and opposed in 2/3 of the Mn–Mn pairs at 7.78 Å and in 2/3 at 8.63 Å. The spins form alternating (100) layers, 6.7 Å apart.", "This is the lowest state found from five collinear starts. The list's distances and energies, per Mn, are from rougher runs with fewer k-points, on the structure relaxed from parallel spins. With the two compared states relaxed and with the full k-points, this state lies 33 meV per Mn below parallel spins. The list leaves out the state without moments, which lies at +492."]}}